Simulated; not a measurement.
{"formula": "YPd5Al", "space_group": "P4/mmm", "property": "orbital make-up of the electronic states", "method": {"name": "r²SCAN, with Löwdin's projections of the states", "program": "our DFT code", "known_error": "In our tests on 61 crystals, our DFT code and VASP agreed within 0.05 eV on a centre and 1 point on a share nine times in ten, but another choice of orbitals often changes a share by 10 to 60% of itself, and typically moves a centre by 0.1 eV, or by 0.3 for an early metal's d and 0.7 for a metal's p."}, "notes": ["Our DFT code projects the states on free atoms' orbitals, made orthogonal by Löwdin's method, and our own script averages over energy, so counts and shares are approximate.", "A shell's centre is the mean energy of the middle 80% of its filled states, over all its element's atoms, and its marks are the means around their 10% and 90% points. Its count includes its share of the bonds, so a formally empty shell has one too.", "Energies are from the Fermi level, and states are counted down to −12 eV, or −17 for Y 4d and Al 3p. A shell may have gaps between its marks, so its centre is a mean and needn't be a level. Weight in a distant band can pull a mark far out, and the centre too.", "Densities of states are of both spins, and are converged to about 5%, except beside narrow peaks and in dips. Those at the Fermi level are averaged over about 0.1 eV, so beside a steep edge they take in its tail.", "The rest of the states lies in shells that aren't named, such as most elements' outer s, or in no orbital, as between the atoms. Most metals' empty p shells aren't projected on, so their neighbours' counts and shares take in part of that weight.", "The d shell of Y is wide enough to take in part of the neighbours' states, so its weight in the filled states and at the Fermi level can be too high."], "structure": {"cell": {"a": 4.08, "c": 7.051}, "sites": [["Y", "1a", 0, 0, 0], ["Pd", "1c", 0.5, 0.5, 0], ["Pd", "4i", 0, 0.5, 0.2942], ["Al", "1d", 0.5, 0.5, 0.5]], "relaxed_in": "r²SCAN", "starting_structure": "a calculated one from the Alexandria database"}, "values": {"filled_shells": {"Y 4d": {"electrons_per_atom": 2.0, "centre_eV": -2.62, "lower_mark_eV": -4.4, "upper_mark_eV": -0.4}, "Pd 4d": {"electrons_per_atom": 9.4, "centre_eV": -2.61, "lower_mark_eV": -4.2, "upper_mark_eV": -1.1}, "Al 3p": {"electrons_per_atom": 2.0, "centre_eV": -2.98, "lower_mark_eV": -4.9, "upper_mark_eV": -0.4}}, "states_at_the_fermi_level_per_eV_per_atom": 0.28, "mean_states_per_eV_per_atom_in_ranges_from_the_fermi_level": {"−1.5 to 0 eV": 0.98, "−0.3 to 0 eV": 0.35, "0 to 0.3 eV": 0.24, "0 to 1.5 eV": 0.17}, "shares_at_the_fermi_level_percent": {"Y 4d": 25, "Pd 4d": 24, "Al 3p": 18, "the rest": 33}, "states_at_the_fermi_level_per_eV_per_atom_of_its_element": {"Y 4d": 0.48, "Pd 4d": 0.091, "Al 3p": 0.35}}, "ground_state": {"method": "r²SCAN", "program": "our DFT code", "energy_above_hull_meV_per_atom": 75, "magnetic_order": "none"}, "notes_on_the_results": {"notes": ["Within 1.5 eV of the Fermi level the density of states, per eV and atom and averaged over about 0.1 eV, is highest (1.94) at the lower end of that range. Within 1.5 eV of the Fermi level it is lowest (0.10) at +1.25 eV."]}, "run_times": {"this_property": ["Our DFT code, r²SCAN single point with density of states (7 atoms, 405 k-points, 2,560-point k-mesh for the density of states): 30 s on 4 vCPUs (AMD EPYC)."]}}